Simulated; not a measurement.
{"defect": "a dangling bond on Si, backed by two Si and one Ge", "passivant": "OH", "place": "0.5 Å into the Si₀.₇₅Ge₀.₂₅ from interface 1, the upper (001) face of Si₀.₇₅Ge₀.₂₅ under SiO₂", "stack": "HfO₂/SiO₂ on Si₀.₇₅Ge₀.₂₅(001)", "series": ["one dangling bond's passivants (at H104, a dangling bond on Si, backed by two Si and one Ge) in a stack of HfO₂/SiO₂ on Si₀.₇₅Ge₀.₂₅(001), by the passivant", "OH on the dangling bonds in a stack of HfO₂/SiO₂ on Si₀.₇₅Ge₀.₂₅(001)", "OH, at the dangling bond that H104 leaves in a stack of HfO₂/SiO₂ on Si(001), and in stacks of the same bonding, by the channel's share of Ge"], "model": "The clean cell has 289 atoms and is 10.9 × 10.9 Å in the plane. It repeats 16 Å of Si₀.₇₅Ge₀.₂₅, 6 Å of amorphous SiO₂, 10 Å of amorphous HfO₂ and 6 Å of amorphous SiO₂, with no vacuum. The cell is a periodic stack of 16 Å of Si₀.₇₅Ge₀.₂₅(001), at Si's r²SCAN lattice in the plane, and 10 Å of amorphous HfO₂, of about 9.5 g/cm³, with 6 Å of amorphous SiO₂ between them on each side. The alloy is ordered, and its outermost plane on each face is all Si. The channel's two faces have 24 Si–O and 4 Si–H bonds, and 2 Si–Si between their own atoms. The film has just enough oxygen to close every shell. The learned potentials NEP89 and PET-MAD melted the film and cooled it over about 160 ps, with restraints that kept the faces' chosen bonds, the layers and a small dipole, and kept it from crystallising. It was chosen from several such quenches for a clean gap and a weak field in the channel, in r²SCAN, as HfO₂/SiO₂ on Si(001), whose elements were then changed. r²SCAN made and undid 12 defects in it, to let it settle, and relaxed its atoms and its period. A real interface has many local structures, and this is only one model.", "method": "Plane-wave PAW DFT in our DFT code, with waves that fade out about a cutoff of 510 eV and end at 561, the one k-point (¼, ¼, ¼) and 0.01 eV of Gaussian smearing. The meta-GGA r²SCAN and the screened hybrid HSE06 each relaxed all the atoms, at a fixed lattice. The learned potential PET-MAD, which knows no charge, relaxed 11 starts of the bare defect and 50 with the passivant, and proposed their forms. Rough neutral single points, and then the relaxed states' orbitals, suggested which charges could be stable with the Fermi level between about -1.6 and 2.5 eV on HSE06's scale below. No charge past ±4 was tried, nor past ±2 in a cell that differs from the clean one only by an O atom or an added H. r²SCAN relaxed the likeliest forms, and any that were built by rule, with the charge +1, 0 or −1 when bare and 0 with the passivant. In each charge that the passivated one held, it also relaxed any new form among the lowest two that another learned potential found from those forms and 32 or more distortions. For the passivated defect that search had two rounds, whose starts and forms are counted together, repeats included. The second had more and other distortions, and handed up to twice as many forms to r²SCAN. HSE06 relaxed the lowest of them, and further starts. Each charge's lowest state was then solved again with a free spin and a search for lower electronic states. A charge counts only if it stays at the defect, and its periodic images are removed by this study's own solution of Komsa and Pasquarello's model for layered dielectrics. The single points are only of the charges that HSE06 holds. So small a cell can't show a shallow level. A layer's band edges are calculated apart, in the same functional on a k-mesh, and lined up by the potential at its inner atoms. They are the bulk material's, and lack a thin layer's confinement, though a monolayer's are those of the lone sheet. A crystal's have r²SCAN's shift from spin–orbit coupling, which nothing else has, and a glass's lie in the tails of its bands. No energy has vibrations or temperature.", "known_errors": "Against 10 measured activation energies of H₂'s reaction with dangling bonds and of the H's loss, with zero-point terms, HSE06 was 0.35 eV off on average (16% of their size). That missed our marks, but beat predicting no change between like cases. The others' mean misses were: HISS 0.36 eV (17%), r²SCAN 0.39 eV (18%). At the Si and Ge of a channel, its barriers counted from H₂ in the gas were on average 0.33 eV too low (21%), and its energies to free an H atom 0.48 eV too high (18%). Some of the measured barriers count from H₂ dissolved in the oxide, which could move that first error by 0.1 eV (6%) either way. Those are all in Si, SiGe, SiC or SiO₂, and no other material's, passivant's or step's energy was checked. r²SCAN's anharmonic X–H stretches were on average 2.6% from 12 measured ones, some of them on free surfaces. That failed our check, as it did no better between like cases than predicting no change. Against 10 measured levels of dangling bonds at Si and SiC under SiO₂, HSE06 was 0.58 eV off on average (28% of the gap). That failed our check, as it did no better between like cases than predicting no change. On Si its +1/0 levels were on average 0.31 eV too low (28%), and its 0/−1 levels 0.13 eV too high (12%). On SiC those of a C adatom over a second-layer C, which may not be the measured centre, were 2.01 eV too high (62%). Against 46 measured levels of main-group defects in bulk crystals, placed in the middle of such stacks' channels, HSE06 gave a value for 43, and was 0.13 eV off on average (7% of the gap). That missed our marks, but beat predicting no change between like cases. Against 24 measured levels of transition metals placed likewise, HSE06 was 0.18 eV off on average (13% of the gap). That passed our check. Against 9 measured levels in insulators, which are less surely assigned, HSE06 gave a value for 7, and was 0.54 eV off on average (8% of the insulator's calculated gap), mostly too low. That missed our marks, but beat predicting no change between like cases. Against 36 measured valence offsets at insulators, HSE06 was 0.73 eV off on average (36% of their size), mostly too low. That missed our marks, but beat predicting no change between like cases. HSE06's isotropic hyperfine couplings were a median of 22% from 9 measured ones. That missed our marks, but beat predicting no change between like cases. This stack's HSE06 barrier for holes from amorphous HfO₂ into amorphous SiO₂, as a mean over its interfaces, is 0.54 eV (53%) under the median of 2 laboratories' measurements. A 4×4 k-mesh moved r²SCAN's formation energies of seven defects by up to 0.03 eV (about 1%) in a stack on Si that is 12 Å wide, and a Si vacancy's by 0.18 eV (about 5%) in one of 11 Å. The search for forms had one round unless the method says two, and it can miss a lower one, above all in a glass. After one round, a harder search put some charge over 0.1 eV lower in r²SCAN in 18 of 70 random defects, by 0.55 eV on average (19% of those formation energies) and up to 1.3. After two, a third round did so in 8 of 50 others, by 0.47 eV on average (23% of those formation energies) and up to 1.0. A state with fewer than two unpaired electrons had our DFT code's light search for lower electronic states, and its standard one lowered none of 180 such states. In 139 defects, VASP's r²SCAN levels on the same structures differed by 0.02 eV on average (0.8% of the first layer's HSE06 gap). In 73 cases drawn at random, a wider search from another seed found a passivated form over 0.1 eV lower in r²SCAN for 21, by up to 3.44 eV (74% of its binding energy). In 69 cases, VASP's r²SCAN binding energy on the same structures differed by 0.03 eV on average (0.5%).", "notes": ["The stack was built round an H atom at this site, so a larger passivant may have less room than one that was there as the insulator grew.", "In each charge the search preferred forms in which the passivant stays as a cap on that atom. One with other bonds can be lower.", "Bare: At a level outside the gap of Si₀.₇₅Ge₀.₂₅, one of the two charges would in time give its carrier to those bands. It stays at the defect here, since this thin cell's gap is wider or its own atoms hold it.", "With the passivant: No other charge was run, as no form had an orbital at the defect that could take one in that range. This cell can't show a shallow level.", "With the passivant: The defect may have further levels in its own layer's wider gap, since a charge whose orbital lies in the bands of Si₀.₇₅Ge₀.₂₅ can't be kept on it here.", "With the passivant: In charge 0 it lies 0.8 Å into the amorphous SiO₂ from interface 1, the upper (001) face of Si₀.₇₅Ge₀.₂₅ under SiO₂."], "conventions": "Edges, levels and orbitals count from each functional's own valence edge of Si₀.₇₅Ge₀.₂₅, where that layer comes nearest to the bare defect. A built-in field makes that edge vary with depth, which moves any energy that changes the charge. A binding energy is what it takes to remove the passivant, and a reaction energy is negative where passivation gives energy off. An energy at an edge or at mid-gap has the Fermi level there in Si₀.₇₅Ge₀.₂₅, and each defect in its lowest held charge. Atoms keep their numbers in the clean stack, added ones follow those, and z runs across the layers. Each near atom is at its periodic image nearest the defect, so a bond may cross the cell's edge. An IAO charge is an atom's charge in our DFT code's intrinsic atomic orbitals.", "band_edges_eV": {"HSE06": {"Si₀.₇₅Ge₀.₂₅": {"valence": 0.0, "conduction": 0.91}, "amorphous SiO₂": {"valence": -4.22, "conduction": 3.26}, "amorphous HfO₂": {"valence": -3.46, "conduction": 2.1}}, "HISS": {"Si₀.₇₅Ge₀.₂₅": {"valence": 0.0, "conduction": 1.17}, "amorphous SiO₂": {"valence": -4.73, "conduction": 3.81}, "amorphous HfO₂": {"valence": -3.91, "conduction": 2.45}}, "TASK": {"Si₀.₇₅Ge₀.₂₅": {"valence": 0.0, "conduction": 0.84}, "amorphous SiO₂": {"valence": -3.99, "conduction": 4.51}, "amorphous HfO₂": {"valence": -3.18, "conduction": 2.13}}, "r²SCAN": {"Si₀.₇₅Ge₀.₂₅": {"valence": 0.0, "conduction": 0.57}, "amorphous SiO₂": {"valence": -3.6, "conduction": 2.76}, "amorphous HfO₂": {"valence": -2.92, "conduction": 1.53}}, "G₀W₀ from HSE06, in the bulk crystal, on HSE06's scale, with no like correction to the defect's levels": {"known_error": "G₀W₀'s edges aren't shown to be better than the hybrids'. It has no vertex terms or vibrations, its gap of Si is 1.41 eV, or 26% over the 1.12 measured at room temperature, and a start from r²SCAN made seven crystals' gaps 6 to 15% narrower.", "Si₀.₇₅Ge₀.₂₅": {"valence": -0.55, "conduction": 0.63}}}, "binding_energy_eV": {"against a free OH radical": {"with both in charge 0": {"HSE06": 4.68, "HISS": 4.74, "r²SCAN": 4.74}, "at the valence edge": {"HSE06": 4.68, "HISS": 4.74, "r²SCAN": 4.74}, "at mid-gap": {"HSE06": 4.68, "HISS": 4.74, "r²SCAN": 4.74}, "at the conduction edge": {"HSE06": 4.33, "HISS": 4.46, "r²SCAN": 4.51}}}, "reaction_energy_at_mid-gap_eV": {"exchanging atoms with O₂ molecules and H₂ molecules": {"HSE06": -4.29, "HISS": -4.51, "r²SCAN": -4.29}, "from H₂O, giving off 1/2 H₂": {"HSE06": -1.67, "HISS": -1.76, "r²SCAN": -1.8}}, "effect on the gap of Si₀.₇₅Ge₀.₂₅": {"bare, it has a deep level in the gap; with the passivant, it is neutral across the gap": ["HSE06", "HISS", "r²SCAN"]}, "lowest_held_charges_as_the_Fermi_level_rises_through_that_gap": {"bare": {"HSE06": ["0", "−1"], "HISS": ["0", "−1"], "TASK": ["0", "−1"], "r²SCAN": ["0", "−1"]}, "passivated": {"HSE06": ["0"], "HISS": ["0"], "r²SCAN": ["0"]}}, "charge_transition_levels_eV": {"bare": {"+1/0": {"HSE06": -0.08, "HISS": -0.05, "TASK": -0.45, "r²SCAN": -0.27}, "0/−1": {"HSE06": 0.57, "HISS": 0.9, "TASK": 0.31, "r²SCAN": 0.34}}, "passivated": "No deep level was found."}, "agreement_of_the_functionals": {"spread_of_the_binding_energy_at_mid-gap": "0.06 eV, or 1% of HSE06's binding energy", "all_give_the_reaction_with_the_elements_one_sign": true, "all_give_one_effect_on_the_gap": true}, "bare_at_mid-gap_in_HSE06": [{"charge": "0", "net_spin_moment_mu_B": 1, "atoms": [{"atom": "Si93", "bonds_angstrom": {"Si82": 2.346, "Ge87": 2.401, "Si92": 2.421}, "bond_angles_degrees": [106.7, 109.2, 112.4], "iao_charge": -0.02, "iao_charge_in_the_clean_stack": 0.09}], "largest_move_of_a_host_atom_angstrom": {"within 5 Å": 0.06, "beyond": 0.01}, "hirshfeld_spins": {"Si93": 0.59}, "hyperfine_couplings_MHz": [{"atom": "Si93", "isotope": "Si-29", "isotropic": -286.3, "principal_values": [-421.9, -219.5, -217.4]}, {"atom": "Si92", "isotope": "Si-29", "isotropic": -21.7, "principal_values": [-32.9, -17.0, -15.1]}, {"atom": "Ge79", "isotope": "Ge-73", "isotropic": -24.8, "principal_values": [-27.2, -24.0, -23.1]}, {"atom": "Ge74", "isotope": "Ge-73", "isotropic": -18.1, "principal_values": [-21.0, -16.9, -16.5]}], "localised_orbitals": [{"eV": -0.47, "spin": "up", "filling": 1.0, "share_on_the_near_atoms": 0.48, "largest_shares": {"Si93": 0.22, "Ge79": 0.04, "Si71": 0.04, "Ge87": 0.04}}, {"eV": 0.95, "spin": "down", "filling": 0.0, "share_on_the_near_atoms": 0.72, "largest_shares": {"Si93": 0.4, "Si92": 0.06}}], "included_correction_for_periodic_images_eV": 0.0}], "passivated_in_HSE06": [{"charge": "0", "net_spin_moment_mu_B": 0, "atoms": [{"atom": "O290", "bonds_angstrom": {"H291": 0.959, "Si93": 1.646}, "bond_angles_degrees": [121.1], "iao_charge": -0.83}, {"atom": "H291", "bonds_angstrom": {"O290": 0.959}, "iao_charge": 0.41}, {"atom": "Si93", "bonds_angstrom": {"O290": 1.646, "Si82": 2.378, "Ge87": 2.419, "Si92": 2.442}, "bond_angles_degrees": [104.1, 105.0, 106.6, 110.3, 115.0, 115.4], "iao_charge": 0.59, "iao_charge_in_the_clean_stack": 0.09}], "new_bonds_angstrom": {"Si93–O290": 1.65, "O290–H291": 0.96}, "largest_move_of_a_host_atom_angstrom": {"within 5 Å": 0.06, "beyond": 0.02}, "included_correction_for_periodic_images_eV": 0.0, "near_atoms_angstrom": {"O290": [-0.21, -0.04, 0.42], "H291": [0.57, 0.42, 0.76], "Si93": [-0.36, -0.38, -1.18], "Ge87": [1.62, -1.26, -2.25], "Si82": [-1.12, 1.43, -2.52], "Si92": [-2.17, -2.02, -1.26], "O289": [2.04, 1.57, 2.46], "O105": [2.72, 2.32, 0.04], "O103": [-2.95, -2.13, 0.21], "O201": [1.25, -0.71, 3.52], "O120": [-2.75, 2.02, 2.14], "Si251": [2.44, 2.83, 1.55], "Si90": [-2.78, 2.6, -1.38], "O220": [1.05, 3.64, 1.48], "O214": [-3.47, -0.52, 2.22], "O98": [-3.85, 1.48, -0.89], "Si138": [2.11, 0.66, 3.79], "Ge79": [0.25, -2.58, -3.85], "Si84": [-1.19, -3.88, -2.42], "Ge74": [-2.46, 0.21, -4.09], "Si83": [-3.78, -1.19, -2.74]}}], "hydrogen's_vibrations_in_r²SCAN": {"charge": "0", "stretches_with_only_that_bond's_atoms_moving_per_cm": [{"bond": "O290–H291", "length_angstrom": 0.962, "with_H": {"harmonic": 3799, "anharmonic_fundamental": 3623}, "with_D": {"harmonic": 2765, "anharmonic_fundamental": 2672}}]}, "higher_forms_with_the_passivant": {"charge 0": {"r²SCAN": [{"eV_higher": 0.06, "net_spin_moment_mu_B": 0, "new_bonds_angstrom": {"Si93–O290": 1.65, "O290–H291": 0.96}}]}}, "run_times": ["r²SCAN relaxation in our DFT code, 9 runs (288 to 290 atoms): 197 to 558 s each on 16 vCPUs (AMD EPYC, AMD EPYC 9755, Intel Xeon).", "search of the defect's forms with the learned potential PET-MAD, 3 runs (288 to 290 atoms): 235 to 526 s each on 16 vCPUs (AMD EPYC, Intel Xeon).", "r²SCAN single point with a search for lower states in our DFT code, 5 runs (288 to 290 atoms): 213 to 638 s each on 32 vCPUs (AMD EPYC, Intel Xeon).", "r²SCAN rough single points on the proposed forms in our DFT code, 5 runs (288 to 290 atoms): 70 to 297 s each on 16 vCPUs (AMD EPYC, Intel Xeon).", "r²SCAN relaxation in our DFT code, 3 runs (288 atoms): 204 to 219 s each on 32 vCPUs (AMD EPYC).", "HSE06 relaxation in our DFT code (289 atoms): 642 s on 32 vCPUs (AMD EPYC).", "HSE06 single point with a search for lower states in our DFT code, 4 runs (288 to 289 atoms): 69 to 87 s each on one H200.", "HSE06 relaxation in our DFT code, 3 runs (288 atoms): 26 to 40 s each on one H200.", "HISS single point with a search for lower states in our DFT code, 3 runs (288 atoms): 90 to 106 s each on one H200.", "HISS single point with a search for lower states in our DFT code, 2 runs (289 to 290 atoms): 99 to 105 s each on one H100.", "TASK single point with a search for lower states in our DFT code, 4 runs (288 to 289 atoms): 205 to 463 s each on 32 vCPUs (AMD EPYC).", "relaxations with a learned potential, and not DFT, 2 runs (290 atoms): 6 to 10 s each on one shared H100.", "HSE06 relaxation in our DFT code (290 atoms): 37 s on one H100.", "HSE06 single point with a search for lower states in our DFT code (290 atoms): 80 s on one H100.", "r²SCAN displacements of hydrogen in our DFT code (290 atoms): 1,682 s on 16 vCPUs (Intel Xeon)."]}